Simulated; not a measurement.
{"formula": "KYP4O12", "space_group": "P2_1", "property": "large polarons", "method": {"name": "r²SCAN, by Fröhlich's model and Feynman's solution of it, from the band masses, the Born charges and the vibrations at Γ", "program": "dft", "known_error": "In our tests on six simple semiconductors and halides, the electrons' coupling lay within 20% of the value that follows from measurements in five (listed by Devreese, arXiv:cond-mat/0004497) and was half of it in CuCl (whose measured phonon we took from memory), and holes, edges of d or f bands and compounds of Pb, Bi or Po weren't tested."}, "notes": ["Masses are in electron masses, at the polar phonons' energy from each band edge, and α is the Fröhlich coupling. The model leaves out short-range forces, which can trap a carrier whatever its α.", "Here k is in the reciprocal vectors of the cell that is given.", "The remaining notes are on the crystal's structure and ground state.", "The gap in r²SCAN is typically 20 to 30% too narrow, by our tests."], "caution": "Some of these results are doubtful; see the notes after them.", "structure": {"cell": {"a": 7.238, "b": 8.316, "c": 7.862, "beta": 91.64}, "sites": [["K", "2a", 0.233, -0.0131, 0.2804], ["Y", "2a", 0.2628, 0.3018, 0.7572], ["P", "2a", 0.0635, 0.9264, 0.905], ["P", "2a", 0.115, 0.5541, 0.401], ["P", "2a", 0.4014, 0.719, 0.9029], ["P", "2a", 0.4973, 0.4526, 0.3802], ["O", "2a", 0.0252, 0.709, 0.3532], ["O", "2a", 0.0355, 0.4136, 0.2793], ["O", "2a", 0.0751, 0.3984, 0.9618], ["O", "2a", 0.1103, 0.4977, 0.58], ["O", "2a", 0.18, 0.0725, 0.9281], ["O", "2a", 0.1889, 0.7692, 0.8913], ["O", "2a", 0.3235, 0.5659, 0.3421], ["O", "2a", 0.3337, 0.0548, 0.6151], ["O", "2a", 0.4137, 0.5563, 0.8265], ["O", "2a", 0.4648, 0.352, 0.5334], ["O", "2a", 0.4752, 0.7479, 0.0791], ["O", "2a", 0.4899, 0.3438, 0.2137]], "relaxed_in": "r²SCAN", "starting_structure": "a measured one from the Crystallography Open Database"}, "values": {"electron_frohlich_coupling": 2.9, "electron_polaron_binding_meV": 180, "electron_polaron_mass_m_e": 1.0, "hole_frohlich_coupling": 8.65, "hole_polaron_binding_meV": null, "hole_polaron_mass_m_e": null, "mean_longitudinal_polar_phonon_meV": 59}, "ground_state": {"method": "r²SCAN", "program": "dft", "energy_above_hull_meV_per_atom": 0, "magnetic_order": "none"}, "notes_on_the_results": {"notes": ["ε∞ is 2.58 and ε₀ is 6.75, and 1/ε∞ − 1/ε₀, as a mean over directions, is 0.239. The longitudinal polar modes that screen most lie between 27 and 163 meV. One mean stands for them only roughly.", "Electrons, at Γ: the conductivity mass is 0.55, and α uses ⟨√m⟩² = 0.55. Summed over the polar modes, α is 2.90, and with a mean phonon of 59 meV the length √(ħ/2mω) is 10.8 Å. The polaron is bound by 180 meV, and its mass is 1.0.", "Holes, at the zone-boundary point k = (0.5, 0, −0.5): the conductivity mass is 4.3, and α uses ⟨√m⟩² = 5.1, over 2 bands. Summed over the polar modes, α is 8.65, and with a mean phonon of 61 meV the length √(ħ/2mω) is 3.5 Å. The polaron is bound by 662 meV, and its mass is 1100. With the band's anisotropy, the coupling is taken to add to the polaron's mass as α = 11.80 would in a round band. The bands' mixing, which is left out, would make the polaron heavier. By direction and band, the masses run from about 2.0 to 24 or more, so one mass stands for them only roughly. The polaron's binding and mass count as no value, since so strongly coupled a carrier may well trap itself and hop, which a large polaron's model doesn't describe. At Γ the valence bands are within 0.05 eV of this edge, which a parabola with that conductivity mass wouldn't be, so the holes' values are rough."]}, "run_times": {"this_property": ["r²SCAN DFPT Γ-point phonons, permittivity and Born charges with their ground state (36 atoms, 24 k-points, further k-points of its own for the field's response): 1.8 min on 16 vCPUs (AMD EPYC).", "r²SCAN single point with band energies, 2 runs (36 atoms, 24 k-points, bands at 105 k-points): 39 to 48 s each on 16 vCPUs (AMD EPYC).", "Together these used 51 vCPU-minutes."]}}